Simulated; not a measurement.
{"formula": "BiCu3S3", "space_group": "P2_12_12_1", "property": "the electronic and static permittivities, Born charges and optical vibrations at Γ", "method": {"name": "the dielectric response, starting from the crystal as relaxed in r²SCAN+D3", "program": "our DFT code", "run_in": "r²SCAN+D3", "as_run": ["Our DFT code calculated the response to a field and the vibrations at Γ by perturbation theory in r²SCAN+D3, for the relaxed crystal. The k-mesh may be coarse for the vibrations. It wasn't refined further, since a small error in their forces would change the static permittivity by under 4%."], "by_quantity": ["birefringence: r²SCAN+D3, of the electrons alone, at long wavelengths; in size", "refractive index: r²SCAN+D3, of the electrons alone, at long wavelengths"], "in_general": "Perturbation theory gives the electronic permittivity and, except in most magnets, the Born charges. Where it can't take the ground state's functional, another stands in. Harmonic vibrations give the ions' part. Against measurements, r²SCAN's electronic permittivity was typically 5% off (HSE06's 2%), at worst 31% high or 66% low, and the top frequency 3%. Across 120 crystals, r²SCAN's static permittivity was typically 4% off below 20, and 21% above. Our DFT code gives the electrons' response and force constants. A repeat uses VASP. Our own scripts take slopes where runs give only forces or Berry phases, impose symmetry and sum rules, find the modes, and apply Gonze and Lee's formulas."}, "caution": "Some of these results are doubtful; see the notes after them.", "values": {"electronic_permittivity": 11.2, "static_permittivity": 16.3, "refractive_index": 3.347, "birefringence": 0.156, "lowest_optical_vibration_at_Γ_in_cm⁻¹": 30, "highest_vibration_at_Γ_without_the_longitudinal_shift_in_cm⁻¹": 361, "highest_vibration_at_Γ_with_the_longitudinal_shift_in_cm⁻¹": 361}, "structure": {"cell": {"a": 6.595, "b": 7.462, "c": 10.497}, "sites": [["Bi", "4a", 0.1255, 0.179, 0.2593], ["Cu", "4a", 0.0255, 0.5502, 0.5437], ["Cu", "4a", 0.0571, 0.1887, 0.5995], ["Cu", "4a", 0.1238, 0.3664, 0.9162], ["S", "4a", 0.0949, 0.8083, 0.4262], ["S", "4a", 0.1055, 0.8205, 0.0666], ["S", "4a", 0.1205, 0.5521, 0.7477]], "relaxed_in": "r²SCAN+D3", "starting_structure": "a measured one from the Crystallography Open Database"}, "notes_on_the_results": {"notes": ["Our DFT code calculated the response to a field and the vibrations at Γ by perturbation theory in r²SCAN+D3, for the relaxed crystal. The k-mesh may be coarse for the vibrations. It wasn't refined further, since a small error in their forces would change the static permittivity by under 4%.", "Electronic permittivity ε∞, with the ions held: 10.63 along a, 11.30 along b and 11.67 along c, with a mean of 11.20. Well below the gap and above the vibrations, the mean gives a refractive index of 3.347, and the birefringence is 0.156. In r²SCAN+D3, whose gaps are usually too narrow, the least direct gap is only 1.14 eV, and spin–orbit coupling is left out, so the index and the figures that follow from it may be far off.", "Born charges in e, as means over directions, with their range over an element's sites: Bi +3.64, Cu +0.58 to +0.66, S −1.97 to −1.76.", "Static permittivity, with the ions free and the cell held: 14.2 along a, 18.2 along b and 16.4 along c, with a mean of 16.3. Of the 5.07 that the ions add to the mean, 0.69 comes from the vibration at 220 cm⁻¹ (kinetic energy 67% S and 31% Cu) and 0.47 from that at 90 cm⁻¹ (76% Cu and 15% S). The lowest vibration that adds 0.1 or more is at 40 cm⁻¹ (81% Cu and 12% S), and adds 0.31. The polar vibrations' mean frequency, weighted by what each adds and taken over inverse squares, is 88 cm⁻¹.", "Optical vibrations at Γ, without the longitudinal shift, run from 30 to 361 cm⁻¹, and number 81. The lowest one's kinetic energy is 53% Bi, 33% Cu and 14% S, and the highest one's 83% S and 17% Cu. With the field that a long polar wave brings, the polar vibrations reach 358 cm⁻¹ at most, so the highest frequency is still the 361 of one that isn't polar."], "on_the_method": {"caveats": ["In r²SCAN+D3, whose gaps are usually too narrow, the least direct gap is only 1.14 eV, and spin–orbit coupling is left out, so the index and the figures that follow from it may be far off."]}}, "run_times": {"this_calculation": ["Our DFT code, r²SCAN+D3 DFPT Γ-point phonons, permittivity and Born charges with their ground state (28 atoms, 48 k-points, further k-points of its own for the field's response): 5.4 min on 16 vCPUs (AMD EPYC)."]}}